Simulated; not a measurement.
{"formula": "TiSe2", "space_group": "P-3m1", "property": "phonon-limited electrical resistivity", "method": {"name": "An attempt at harmonic phonons and their coupling to the electrons by linear response in r²SCAN, without spin–orbit coupling", "program": "dft", "known_error": "In our tests, several metals that have been made had an imaginary phonon in PBEsol, and of the 48 that didn't, three had one in r²SCAN."}, "notes": ["The second relaxation and the linear response have no dispersion forces."], "caution": "The crystal's structure or ground state is in some doubt; see the notes after the results.", "values": {"resistivity_300K_microohm_cm": null}, "structure": {"cell": {"a": 3.543, "c": 6.083}, "sites": [["Ti", "1a", 0, 0, 0], ["Se", "2d", "1/3", "2/3", 0.2501]], "relaxed_in": "r²SCAN+rVV10", "starting_structure": "a measured one from the Crystallography Open Database"}, "ground_state": {"method": "r²SCAN+rVV10", "program": "dft", "energy_above_hull_meV_per_atom": 0, "magnetic_order": "none"}, "notes_on_the_results": {"notes": ["No value is given. In r²SCAN it has an imaginary harmonic phonon, of 4.3i meV at q = (0.5, 0, 0) in the reciprocal axes of the cell that is given. The crystal may distort, or be held by its atoms' own motion, or the functional may be wrong. A mode this small can also come from too few k-points. In that phonon, Ti has 86% of the atoms' mean square displacement and Se 14%. That displacement is 100% in the plane of a and b. Of the mean square motion between Ti and its nearest neighbours (Se), 42% is along the bonds and the rest across them. The run stops at the first phonon past about 2.5i meV, so any that it hadn't reached may be more strongly imaginary. For the linear response, the crystal was first relaxed again in r²SCAN, where its volume is 5.0% larger and its cell's proportions change by 3%.", "The remaining notes are on the crystal's structure and ground state.", "Only estimates put some other structures of this formula higher, so one may still be lower. They rest on stored DFT results in the DFT code's r²SCAN, shifted by a fit to the scale of the DFT code's r²SCAN+rVV10. Only the shift depends on structures that a learned potential relaxed."]}, "run_times": {"this_property": ["r²SCAN single point (3 atoms, 196 k-points): 4 s on 4 vCPUs (AMD EPYC).", "r²SCAN relaxation (3 atoms, 648 k-points, 6 steps): 11 s on 4 vCPUs (AMD EPYC).", "r²SCAN relaxation (3 atoms, 3,600 k-points, 4 steps): 9 s on 16 vCPUs (AMD EPYC).", "r²SCAN DFPT electron–phonon coupling with its ground state, Boltzmann resistivity and Eliashberg equations, stopped early after an imaginary phonon (3 atoms, 288 k-points, 36-point q-mesh): 64 s on 16 vCPUs (AMD EPYC).", "Together these used 20 vCPU-minutes."]}}